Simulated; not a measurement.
{"material": "amorphous Zr₀.₉Ga₀.₁O₁.₉₅ on GaN", "family": "amorphous insulators on GaN and silicon carbide", "design": {"channel": "GaN", "host": "Zr", "guest": "Ga", "share": 0.1, "nitrogen": 0}, "what": "one cell of amorphous Zr₀.₉Ga₀.₁O₁.₉₅", "formula": "Ga4Zr31O68", "method": "Quenched from the melt with the learned potential PET-MAD, which also gave the vibrations, and relaxed with its cell in r²SCAN (our DFT code). The gap with vibrations is from one snapshot, so its difference from the gap at rest is noisy. A gap is at Γ. It passes over one filled level for every 20 anions, and up to as many empty ones that are spread over fewer than ten atoms. The optical permittivity is from r²SCAN in VASP.", "check_against_measurements": {"summary": "Barriers for holes were compared with 18 photoemission values from three groups, mostly of simple oxides on GaN. A change of insulator within one group's values was 0.63 eV off, against 1.03 eV for predicting no change, but among the metal oxides alone it was hardly better than predicting no change. Barriers for electrons failed the same check (1.6 eV off, no better than no change), and oxynitrides, the interface's own dipole and the other properties are unchecked.", "properties": {"barrier for holes": {"bar": "missed, with an error in a change of 0.63 eV, where 0.5 was allowed and predicting no change gives 1.03", "least_change_taken_as_resolved": "0.65 eV"}}, "failed": {"barrier for electrons": "an error in a change of 1.63 eV, against a bar of 0.50 and 1.60 for predicting no change"}}, "known_limit": "Against 12 measured cases on GaN and SiC, ten of this method's conduction edges were within about 0.8 eV, as often high as low. MgO's was about 3 eV too low, and that of an oxide of Al and Ti 1.5 eV too high. So a change in the barrier for electrons between insulators was no better than predicting none.", "caveats": ["By our own rule, a cell is partly crystallised if its cations' strongest Bragg peak is over half a perfect crystal's. Glassy ones have 0.15 to 0.4 of it, and some lie between.", "The hybrid's gaps of these glasses can miss those of real films by about 2 eV either way. Silica's is 9.9 eV against a measured 8.9 (Afanas'ev and Stesmans, 2000), and MgO's barriers on GaN are 2.3 eV for holes and 0.1 for electrons, against a measured 1.2 and 2.8 (Supardan and colleagues, 2019)."], "quench_ps": 13.8, "partly_crystallised": false, "density_g_cm3": 5.075, "optical_permittivity_zz": 4.406, "gap_ev": {"r2scan": 4.113, "hse06": 5.18, "dielectric_dependent_pbe0": 5.728, "dielectric_dependent_pbe0_with_vibrations": 5.649}, "cations": {"Ga": {"anions_around": 4.5, "median_bond_angstrom": 1.883}, "Zr": {"anions_around": 6.516, "median_bond_angstrom": 2.128}}, "largest_force_left_ev_angstrom": 0.057, "structure_from_learned_potential": {"lattice_angstrom": [[11.11, 0.0, 0.0], [0.0, 11.11, 0.0], [0.0, 0.0, 11.11]], "sites_fractional": [["O", 0.7246, 0.2872, 0.0689], ["Zr", 0.3115, 0.3334, 0.539], ["Zr", 0.4088, 0.7581, 0.4764], ["O", 0.9776, 0.5953, 0.0308], ["Zr", 0.9608, 0.812, 0.4271], ["O", 0.4859, 0.1378, 0.2796], ["O", 0.1702, 0.3595, 0.1442], ["Zr", 0.1478, 0.9866, 0.0783], ["O", 0.421, 0.4028, 0.1542], ["O", 0.357, 0.8042, 0.0702], ["Zr", 0.9643, 0.7532, 0.9442], ["O", 0.9466, 0.3778, 0.0643], ["O", 0.0198, 0.075, 0.1705], ["O", 0.775, 0.7906, 0.4144], ["Zr", 0.6574, 0.6433, 0.4071], ["Zr", 0.6602, 0.9221, 0.5109], ["O", 0.0769, 0.4349, 0.8674], ["O", 0.8703, 0.6281, 0.819], ["Zr", 0.7208, 0.9298, 0.9365], ["O", 0.0816, 0.8179, 0.0737], ["O", 0.2337, 0.1856, 0.2553], ["Zr", 0.4055, 0.0614, 0.6156], ["O", 0.7265, 0.0411, 0.2939], ["O", 0.2176, 0.9215, 0.2428], ["O", 0.0315, 0.1916, 0.4348], ["O", 0.4403, 0.3667, 0.4047], ["O", 0.2747, 0.1417, 0.4846], ["O", 0.2242, 0.2563, 0.6934], ["O", 0.0657, 0.1058, 0.9513], ["O", 0.3297, 0.0567, 0.0867], ["Zr", 0.8878, 0.4524, 0.8945], ["Zr", 0.7639, 0.2681, 0.7298], ["Zr", 0.8473, 0.4306, 0.5021], ["O", 0.2648, 0.5575, 0.9226], ["O", 0.519, 0.5815, 0.0202], ["O", 0.4871, 0.5967, 0.3745], ["O", 0.5652, 0.6841, 0.5779], ["Zr", 0.183, 0.7431, 0.2262], ["O", 0.2488, 0.5898, 0.1481], ["Zr", 0.1927, 0.1189, 0.8127], ["O", 0.6691, 0.688, 0.2168], ["O", 0.7852, 0.0697, 0.0398], ["O", 0.3127, 0.4709, 0.647], ["O", 0.7219, 0.2985, 0.5395], ["O", 0.5016, 0.8995, 0.626], ["Zr", 0.3567, 0.5019, 0.2943], ["Ga", 0.3729, 0.6567, 0.9992], ["O", 0.9595, 0.805, 0.6149], ["O", 0.2144, 0.4137, 0.3903], ["Zr", 0.9139, 0.0707, 0.3306], ["Zr", 0.1234, 0.4927, 0.033], ["O", 0.0563, 0.9649, 0.4339], ["Zr", 0.801, 0.3956, 0.2044], ["Zr", 0.5569, 0.772, 0.7464], ["O", 0.7305, 0.8346, 0.6743], ["Zr", 0.4138, 0.9447, 0.9591], ["O", 0.564, 0.9414, 0.8511], ["O", 0.3574, 0.9344, 0.4541], ["Zr", 0.9237, 0.1898, 0.0381], ["Zr", 0.2331, 0.8182, 0.7497], ["O", 0.299, 0.7302, 0.6138], ["O", 0.2252, 0.9843, 0.6582], ["O", 0.5701, 0.0764, 0.5035], ["O", 0.9029, 0.8973, 0.2694], ["Zr", 0.8907, 0.9797, 0.6863], ["Zr", 0.0899, 0.3084, 0.3048], ["O", 0.3797, 0.0741, 0.7991], ["O", 0.6556, 0.7385, 0.8964], ["Ga", 0.6712, 0.6587, 0.0474], ["O", 0.0323, 0.0902, 0.6845], ["Zr", 0.6356, 0.1442, 0.152], ["Zr", 0.3307, 0.2499, 0.1005], ["O", 0.0469, 0.6954, 0.3296], ["Ga", 0.1223, 0.0787, 0.5375], ["Zr", 0.2766, 0.4075, 0.8091], ["Zr", 0.7246, 0.8636, 0.2255], ["O", 0.3939, 0.7746, 0.8425], ["O", 0.7305, 0.4855, 0.3579], ["O", 0.0945, 0.7444, 0.8236], ["O", 0.8989, 0.2362, 0.2326], ["Zr", 0.5723, 0.3962, 0.9858], ["O", 0.2917, 0.6859, 0.356], ["O", 0.9515, 0.4247, 0.3507], ["Zr", 0.5716, 0.2445, 0.4306], ["O", 0.757, 0.0856, 0.7493], ["O", 0.8322, 0.0045, 0.5099], ["O", 0.7443, 0.5076, 0.0478], ["O", 0.6931, 0.3916, 0.8382], ["Ga", 0.8419, 0.7006, 0.6749], ["O", 0.8032, 0.5989, 0.5489], ["O", 0.5973, 0.951, 0.0932], ["O", 0.5081, 0.2181, 0.0367], ["O", 0.5676, 0.8352, 0.3781], ["O", 0.2267, 0.9465, 0.9038], ["O", 0.4606, 0.2413, 0.5976], ["O", 0.6717, 0.2812, 0.2822], ["Zr", 0.3324, 0.0457, 0.3157], ["O", 0.8876, 0.3955, 0.6772], ["O", 0.4447, 0.3938, 0.8665], ["O", 0.8877, 0.9002, 0.8556], ["O", 0.8863, 0.2634, 0.8692], ["O", 0.7982, 0.8036, 0.0586], ["O", 0.2541, 0.2572, 0.9342]]}, "structure_after_r2scan": {"lattice_angstrom": [[11.382, 0.039, 0.132], [0.039, 11.294, -0.017], [0.132, -0.017, 10.68]], "sites_fractional": [["O", 0.7101, 0.2938, 0.0703], ["Zr", 0.2911, 0.3263, 0.5337], ["Zr", 0.4199, 0.7604, 0.4724], ["O", 0.9785, 0.5962, 0.0261], ["Zr", 0.9635, 0.8091, 0.4013], ["O", 0.4944, 0.136, 0.3052], ["O", 0.1901, 0.3791, 0.1279], ["Zr", 0.1468, 0.9976, 0.0819], ["O", 0.4333, 0.4002, 0.1624], ["O", 0.3617, 0.8037, 0.087], ["Zr", 0.9677, 0.7625, 0.95], ["O", 0.9579, 0.3617, 0.1036], ["O", 0.0466, 0.1314, 0.1755], ["O", 0.7839, 0.7919, 0.3933], ["Zr", 0.6613, 0.6499, 0.4001], ["Zr", 0.6611, 0.9369, 0.4978], ["O", 0.0855, 0.4365, 0.8788], ["O", 0.879, 0.6319, 0.8137], ["Zr", 0.7276, 0.9395, 0.9187], ["O", 0.09, 0.827, 0.0744], ["O", 0.253, 0.2081, 0.2563], ["Zr", 0.4045, 0.0546, 0.6164], ["O", 0.7122, 0.0257, 0.312], ["O", 0.2058, 0.9376, 0.2535], ["O", 0.0355, 0.1915, 0.4242], ["O", 0.4346, 0.3788, 0.4227], ["O", 0.2691, 0.1325, 0.4852], ["O", 0.2091, 0.2494, 0.6982], ["O", 0.037, 0.0704, 0.9417], ["O", 0.3355, 0.057, 0.0998], ["Zr", 0.9054, 0.4675, 0.8908], ["Zr", 0.763, 0.258, 0.7389], ["Zr", 0.8376, 0.4345, 0.5073], ["O", 0.2676, 0.5684, 0.912], ["O", 0.5215, 0.5724, 0.0008], ["O", 0.4926, 0.6054, 0.3581], ["O", 0.569, 0.6771, 0.5748], ["Zr", 0.2134, 0.76, 0.2257], ["O", 0.2705, 0.5994, 0.1461], ["Zr", 0.1796, 0.1022, 0.8099], ["O", 0.6763, 0.691, 0.1958], ["O", 0.781, 0.0711, 0.0392], ["O", 0.2991, 0.4562, 0.6548], ["O", 0.7182, 0.304, 0.5503], ["O", 0.5047, 0.895, 0.6143], ["Zr", 0.3623, 0.4995, 0.2986], ["Ga", 0.3801, 0.6573, 0.9989], ["O", 0.9529, 0.8015, 0.5964], ["O", 0.2069, 0.4098, 0.3828], ["Zr", 0.9058, 0.0761, 0.3418], ["Zr", 0.1377, 0.5213, 0.0407], ["O", 0.0398, 0.9633, 0.4474], ["Zr", 0.7972, 0.3874, 0.2065], ["Zr", 0.5589, 0.7731, 0.74], ["O", 0.7272, 0.8395, 0.6598], ["Zr", 0.4255, 0.9479, 0.9668], ["O", 0.5681, 0.9422, 0.845], ["O", 0.3683, 0.935, 0.4422], ["Zr", 0.92, 0.1849, 0.0366], ["Zr", 0.244, 0.8145, 0.7602], ["O", 0.3263, 0.7277, 0.6272], ["O", 0.2258, 0.9717, 0.6625], ["O", 0.5816, 0.0892, 0.5376], ["O", 0.9103, 0.9201, 0.254], ["Zr", 0.9045, 0.9725, 0.6714], ["Zr", 0.0895, 0.3032, 0.2748], ["O", 0.3804, 0.0656, 0.8023], ["O", 0.6647, 0.7414, 0.8898], ["Ga", 0.6687, 0.6449, 0.0297], ["O", 0.0339, 0.0906, 0.6798], ["Zr", 0.6432, 0.1471, 0.169], ["Zr", 0.3379, 0.253, 0.0843], ["O", 0.0596, 0.7019, 0.3018], ["Ga", 0.1193, 0.0814, 0.5263], ["Zr", 0.2583, 0.3904, 0.8177], ["Zr", 0.7258, 0.8661, 0.2108], ["O", 0.4056, 0.7797, 0.8567], ["O", 0.7337, 0.4928, 0.3524], ["O", 0.0967, 0.7522, 0.8195], ["O", 0.8443, 0.2023, 0.2256], ["Zr", 0.565, 0.3831, 0.9913], ["O", 0.2905, 0.6888, 0.3695], ["O", 0.9387, 0.3966, 0.3539], ["Zr", 0.5629, 0.2515, 0.4506], ["O", 0.7779, 0.077, 0.769], ["O", 0.8243, 0.0263, 0.513], ["O", 0.7529, 0.5013, 0.0242], ["O", 0.6382, 0.3418, 0.8236], ["Ga", 0.8378, 0.7092, 0.6716], ["O", 0.8007, 0.6048, 0.5447], ["O", 0.5982, 0.9494, 0.0904], ["O", 0.513, 0.204, 0.0491], ["O", 0.5768, 0.8302, 0.3736], ["O", 0.235, 0.9467, 0.9163], ["O", 0.435, 0.2341, 0.5989], ["O", 0.658, 0.29, 0.296], ["Zr", 0.3366, 0.0559, 0.3096], ["O", 0.8734, 0.4073, 0.6923], ["O", 0.4, 0.3612, 0.92], ["O", 0.8859, 0.8812, 0.833], ["O", 0.8794, 0.2832, 0.8821], ["O", 0.8147, 0.8237, 0.0488], ["O", 0.2224, 0.22, 0.9449]]}, "run_times": ["r²SCAN and HSE06 on the channel's crystal in our DFT code (4 atoms): 11 s on 16 vCPUs (Intel Xeon).", "melt, quench and vibrations of the glass with PET-MAD, 6 runs (103 atoms): 2,707 to 3,228 s each on 4 vCPUs (AMD EPYC).", "r²SCAN relaxation of the glass in our DFT code, 6 runs (103 atoms): 132 to 308 s each on 16 vCPUs (AMD EPYC).", "levels of the glass in our DFT code, once with HSE06 and twice with dielectric-dependent PBE0, 6 runs (103 atoms): 269 to 403 s each on 16 vCPUs (AMD EPYC, Intel Xeon).", "melt and quench of the insulator on the channel with PET-MAD, 10 runs (286 atoms): 1,227 to 2,098 s each on 16 vCPUs (AMD EPYC).", "r²SCAN relaxation of the stack in our DFT code, 10 runs (376 atoms): 314 to 930 s each on 16 vCPUs (Intel Xeon)."]}